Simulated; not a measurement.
{"formula": "Bi12GeO20", "space_group": "I23", "property": "relaxed structure and ground state", "method": {"name": "PBE", "program": "VASP 6.6.1", "in_general": "The crystal is relaxed with density functional theory in VASP, a plane-wave PAW code, using PBE, a GGA functional, with spin. DFT starts from a learned potential's guess (PET-MAD or PET-OMat) where that lies near the starting structure, and from the starting structure too where the guess goes far. A few collinear magnetic orders are tried wherever a moment survives, and the relaxation keeps the starting symmetry unless such an order lowers it. All this is at 0 K, for perfectly ordered crystals, without zero-point energy, spin–orbit coupling, a Hubbard U or long-range dispersion forces. VASP gives the energies, forces and stresses, and our own optimiser moves the atoms and the cell, with the stress corrected for the finite cutoff.", "caveats": ["Spin–orbit coupling, which is left out, may narrow this gap. In our tests on 266 insulators with bismuth, pooled over methods from PBE and r²SCAN to hybrids and G₀W₀, it took 0.45 eV off the gap in the median, and up to 1.7."]}, "structure": {"cell": {"a": 10.336}, "sites": [["Bi", "24f", 0.0169, 0.1775, 0.6818], ["Ge", "2a", 0, 0, 0], ["O", "8c", 0.1004, 0.1004, 0.1004], ["O", "8c", 0.3043, 0.3043, 0.3043], ["O", "24f", 0.0112, 0.3678, 0.2527]], "relaxed_in": "PBE", "starting_structure": "a measured one from the Crystallography Open Database", "before_relaxation": {"space_group": "I23", "cell": {"a": 10.145}, "sites": [["Bi", "24f", 0.0157, 0.1759, 0.6816], ["Ge", "2a", 0, 0, 0], ["O", "8c", 0.0977, 0.0977, 0.0977], ["O", "8c", 0.3019, 0.3019, 0.3019], ["O", "24f", 0.0145, 0.3655, 0.2477]]}}, "values": {"volume_Å3_per_atom": 16.73, "density_g_per_cm3": 8.72, "formation_energy_eV_per_atom": -1.245, "band_gap_eV": 2.48, "least_direct_gap_eV": 2.79, "magnetic_order": "none"}, "measured": ["Measured at an unlisted temperature: a = 10.145 Å (Abrahams et al., Journal of Chemical Physics 47, 4034, 1967; COD 1534137). The relaxed volume is 5.8% larger. In the measured cell, the relaxed fractional coordinates put every atom within 0.07 Å of its measured place."], "notes_on_the_results": {"notes": ["Relaxed Bi₁₂GeO₂₀: space group I23, 33 atoms in the primitive cell, 16.73 Å³ per atom, 8.72 g/cm³", "Neighbours: Bi has 5 O (3 at 2.10 to 2.25 and 2 at 2.62 to 2.68 Å) [1 more O at 3.16 Å]. Ge has 4 O at 1.80 Å [GeO₄ tetrahedron]. O1 has 1 Ge at 1.80 Å and 3 Bi at 2.68 Å. O2 has 3 Bi at 2.25 Å. O3 has 3 Bi (1 at 2.10, 1 at 2.25 and 1 at 2.62 Å, the nearest two 120° apart). The shortest Bi–Bi distance is 3.69 Å and Bi–Ge 3.77 Å.", "Formation energy: −1.245 eV per atom, from rhombohedral Bi (space group R-3m), Ge (space group Fd-3m) and O₂ molecules.", "Magnetism: no moments survive from a start with parallel spins.", "Band gap (PBE): 2.48 eV, indirect, from Γ to H. The least direct gap is 2.79 eV, at a point near k = (0.6, 0, 0). Spin–orbit coupling, which is left out, may narrow this gap. In our tests on 266 insulators with bismuth, pooled over methods from PBE and r²SCAN to hybrids and G₀W₀, it took 0.45 eV off the gap in the median, and up to 1.7. Here k is in the reciprocal axes of the conventional cell."]}, "run_times": {"this_calculation": ["VASP, PBE single point (33 atoms, 2×2×2 k-mesh, spin-polarised, light settings): 2.1 min on 32 vCPUs (AMD EPYC).", "The learned potential PET-OMat, finite-difference Hessian to precondition DFT's relaxation, 2 runs (33 atoms): 9 to 10 s each on 4 vCPUs (AMD EPYC).", "VASP, PBE relaxation, 2 runs (33 atoms): 4.9 min (2×2×2 k-mesh, 4 steps) and 6.3 min (32 k-points, 2 steps) on 32 vCPUs (AMD EPYC).", "VASP, PBE single point with band energies (33 atoms, 3×3×3 k-mesh, bands at 62 k-points): 9.5 min on 32 vCPUs (Intel Xeon).", "Together these used 12 vCPU-hours."]}}